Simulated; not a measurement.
{"formula": "RbBePuSe3", "space_group": "P2_1/m", "property": "effective masses", "method": {"name": "r²SCAN+rVV10 without spin–orbit coupling or phonons, as the bare bands' conductivity masses, averaged over each edge's carriers at 300 K", "program": "The DFT code and BoltzTraP2 26.3.1"}, "notes": ["A carrier's mass is the harmonic mean over directions.", "The distance to the next band is the least at one k-point, among the states within 0.1 eV of the edge.", "A density-of-states mass is that of one band with both spins which would hold as many carriers.", "The moments are held in their order, which a real crystal may have lost at 300 K. Another order, even of nearly the same energy, can halve or double a heavy mass.", "Values are capped at 50 mₑ. A heavier mass is only rough, and the interpolation's noise can make it far too light.", "In reality an actinide's 5f bands are much changed by spin–orbit coupling and by correlation, which are left out, so the figures for any edge that is made of them are only a rough guide.", "Coordinates of k are in the reciprocal axes of the conventional cell.", "The remaining notes are on the crystal's structure and ground state.", "A partly filled 5f shell has several states in r²SCAN, and a calculation can end in one that is up to 0.1 eV per atom above the lowest, with another gap and another ranking of the magnetic orders.", "r²SCAN puts the filled 5f levels of plutonium too high and the empty ones too low, so the real gap may be much wider than r²SCAN's.", "r²SCAN+rVV10 can choose the wrong magnetic order, or give one to a crystal that really has none."], "caution": "Some of these results are doubtful; see the notes after them.", "values": {"electron_mass_mₑ": 21, "electron_masses_by_direction_mₑ": {"along b": 7.8, "at 10° from [101]": "over 50", "at 9° from [10−1]": "over 50"}, "electron_density_of_states_mass_mₑ": 14, "effective_density_of_conduction_states_at_300_K_per_cm3": 1.3e+21, "conduction_bottom_at": "near k = (0, 0.38, 0.49)", "distance_to_the_next_conduction_band_of_its_spin_eV": 0.0, "distance_to_the_conduction_bottom_of_the_other_spin_eV": 1.14, "hole_mass_mₑ": 3.9, "hole_masses_by_direction_mₑ": {"along b": 1.5, "along [101]": 12, "along [10−1]": "over 50"}, "hole_density_of_states_mass_mₑ": 5.1, "effective_density_of_valence_states_at_300_K_per_cm3": 2.9e+20, "valence_top_at": "zone-boundary point k = (0, 0, 0.5)", "distance_to_the_next_valence_band_of_its_spin_eV": 0.0, "distance_to_the_valence_top_of_the_other_spin_eV": 1.25}, "structure": {"cell": {"a": 9.542, "b": 4.061, "c": 9.451, "beta": 107.25}, "sites": [["Rb", "2e", 0.1985, 0.25, 0.2351], ["Be", "2e", 0.0737, 0.25, 0.6068], ["Pu", "2e", 0.6687, 0.25, 0.1512], ["Se", "2e", 0.1119, 0.25, 0.8463], ["Se", "2e", 0.5402, 0.25, 0.8324], ["Se", "2e", 0.8361, 0.25, 0.4729]], "relaxed_in": "r²SCAN+rVV10", "starting_structure": "a calculated one from the Alexandria database"}, "ground_state": {"method": "r²SCAN+rVV10", "program": "dft", "energy_above_hull_meV_per_atom": 62, "magnetic_order": "ferromagnetic", "kind_of_order_is_decided_in_this_method": false}, "notes_on_the_results": {"notes": ["Electrons, whose edge lies at a point near k = (0, 0.38, 0.49): 7.78 mₑ along b, 100 at 10° from [101] and 270 at 9° from [10−1], with a harmonic mean of 21.1. Their density-of-states mass, that of one band with both spins which would hold as many carriers as all their valleys do, is 14.2 mₑ. At the edge's own wavevector, the next band of its spin lies 0.03 eV higher. Among the states within 0.1 eV of the edge, that vertical distance falls to zero. The other spin's edge lies about 1.14 eV higher.", "Holes, whose edge lies at the zone-boundary point k = (0, 0, 0.5): 1.48 mₑ along b, 12.1 along [101] and over 840 along [10−1], with a harmonic mean of 3.95. Their density-of-states mass, that of one band with both spins which would hold as many carriers as all their valleys do, is 5.11 mₑ. At the edge's own wavevector, the next band of its spin lies 0.18 eV lower. Among the states within 0.1 eV of the edge, that vertical distance falls to zero. The other spin's edge lies about 1.25 eV lower.", "HSE06 puts the conduction bottom at Γ, so the electrons' masses may differ from these.", "HSE06 puts the valence top at Γ, so the holes' masses may differ from these.", "The gap of these bands, 0.69 eV, is well under HSE06's, 2.11, so their edges may be other states than the real ones, or have other shapes.", "The remaining notes are on the crystal's structure and ground state.", "The ground state's moments on plutonium are the spins alone, without the orbital moments that spin–orbit coupling brings. The real moments on plutonium, and their order, may be quite different, or they may vanish.", "The magnetic order is undecided, since the lowest states are too close to rank with confidence."], "on_the_method": {"known_error": "We have no test on magnets or on bands as narrow as its electrons' and holes', whose masses depend strongly on the functional, and whose real carriers often hop as small polarons."}}, "run_times": {"this_property": ["r²SCAN+rVV10 single point with band energies, 6 runs (12 atoms, 120 k-points, spin-polarised): from 77 s to 5.2 min (both of those: bands at 320 k-points) on 16 vCPUs, summing to 15 min.", "BoltzTraP2, band interpolation and Boltzmann transport (12 atoms, 10 bands, 539 irreducible k-points): 10 s on 4 vCPUs (Intel Xeon).", "Together these used 4.0 vCPU-hours."]}}